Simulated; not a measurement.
{"formula": "C4H4Li2O6", "space_group": "P2_1/c", "property": "orbital make-up of the electronic states", "method": {"name": "r²SCAN+rVV10, with Löwdin's projections of the states", "program": "our DFT code", "known_error": "In our tests on 61 crystals, our DFT code and VASP agreed within 0.05 eV on a centre and 1 point on a share nine times in ten, but another choice of orbitals often changes a share by 10 to 60% of itself, and typically moves a centre by 0.1 eV, or by 0.3 for an early metal's d and 0.7 for a metal's p."}, "notes": ["Our DFT code projects the states on free atoms' orbitals, made orthogonal by Löwdin's method, and our own script averages over energy, so counts and shares are approximate.", "A shell's centre is the mean energy of the middle 80% of its filled states, over all its element's atoms, and its marks are the means around their 10% and 90% points. Its count includes its share of the bonds, so a formally empty shell has one too.", "What a shell has below the lowest energy that is counted, as in the 2s bands of N, O and F, is left out, so its count can be short.", "Energies are from the valence-band top, and states are counted down to −12 eV. A shell may have gaps between its marks, so its centre is a mean and needn't be a level. Weight in a distant band can pull a mark far out, and the centre too.", "The shares of the highest filled and the lowest empty state are means over any states that are degenerate with them. Those within 0.3 eV can differ, since a flatter band nearby can outweigh that state.", "The rest of the states lies in shells that aren't named, such as most elements' outer s, or in no orbital, as between the atoms. Most metals' empty p shells aren't projected on, so their neighbours' counts and shares take in part of that weight.", "The remaining notes are on the crystal's structure and ground state.", "The gap in r²SCAN+rVV10 is typically 20 to 30% too narrow, by our tests."], "values": {"filled_shells": {"H 1s": {"electrons_per_atom": 0.5, "centre_eV": -5.76, "lower_mark_eV": -9.9, "upper_mark_eV": -2.2}, "C 2p": {"electrons_per_atom": 2.2, "centre_eV": -5.67, "lower_mark_eV": -9.6, "upper_mark_eV": -1.6}, "O 2p": {"electrons_per_atom": 4.8, "centre_eV": -3.27, "lower_mark_eV": -7.4, "upper_mark_eV": -0.7}}, "shares_within_0.3_eV_of_the_valence_band_top_percent": {"O 2p": 73, "C 2p": 21, "H 1s": 1, "the rest": 5}, "shares_within_0.3_eV_of_the_conduction_band_bottom_percent": {"C 2p": 52, "O 2p": 36, "H 1s": 5, "the rest": 8}, "shares_of_the_highest_filled_state_percent": {"O 2p": 74, "C 2p": 20, "H 1s": 1, "the rest": 5}, "shares_of_the_lowest_empty_state_percent": {"C 2p": 49, "O 2p": 36, "H 1s": 6, "the rest": 9}}, "structure": {"cell": {"a": 12.058, "b": 4.973, "c": 9.207, "beta": 90.51}, "sites": [["Li", "4e", 0.0541, 0.0633, 0.3029], ["Li", "4e", 0.427, 0.692, 0.2565], ["H", "4e", 0.15, 0.2178, 0.5498], ["H", "4e", 0.1633, 0.7456, 0.651], ["H", "4e", 0.3, 0.2253, 0.8842], ["H", "4e", 0.338, 0.6971, 1.0014], ["C", "4e", 0.1067, 0.5711, 0.4241], ["C", "4e", 0.1794, 0.0766, 0.0344], ["C", "4e", 0.2987, 0.0854, 0.9759], ["C", "4e", 0.3729, 0.1983, 0.0969], ["O", "4e", 0.079, 0.0517, 0.8088], ["O", "4e", 0.0812, 0.6922, 0.9544], ["O", "4e", 0.1761, 0.5557, 0.671], ["O", "4e", 0.3325, 0.6673, 0.4233], ["O", "4e", 0.3659, 0.0524, 0.6194], ["O", "4e", 0.4332, 0.0416, 0.1697]], "relaxed_in": "r²SCAN+rVV10", "starting_structure": "a measured one from the Crystallography Open Database"}, "ground_state": {"method": "r²SCAN+rVV10", "program": "our DFT code", "energy_above_hull_meV_per_atom": 128, "magnetic_order": "none"}, "run_times": {"this_property": ["Our DFT code, r²SCAN+rVV10 single point with density of states (64 atoms, 45 k-points, 330-point k-mesh for the density of states): 78 s on 16 vCPUs (Intel Xeon)."]}}